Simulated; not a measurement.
{"fragment": "NO", "formula": "NO", "covered_by": "(Cp)*, 3 in the cell, or 1.9 a nm²", "abbreviations": {"Cp": "cyclopentadienyl, C5H5"}, "face": "Rh(111)", "about": "Part of a network of reactions for the thermal atomic layer deposition of Rh on itself. The slab was cut from the crystal at rev-vdW-DF2's lattice (a = 3.811 Å), and is 6.6 Å thick, with its lowest 50% of atoms held. In rev-vdW-DF2's tests of this slab with Cl, CO and an adatom, a finer k-mesh than the energies' moved an energy of adsorption by up to 0.01 eV (0.6%), a wider cell (where the site was the same) by 0.04 eV (2.1%), and more held layers by 0.06 eV (3.0%), where the percentages are of those energies' mean size. The clean slab has no moment in rev-vdW-DF2, but r²SCAN+rVV10 has a magnetic state that is 3 meV an atom lower, which isn't used.", "method": "Plane-wave PAW DFT in our DFT code. rev-vdW-DF2 made the structures and vibrations, from starts that learned potentials proposed, and r²SCAN+rVV10, optB88-vdW and RPBE are single points on those structures. optB88-vdW is close kin to rev-vdW-DF2, so their agreement shows little. RPBE has no dispersion, so it binds large fragments too weakly, to the slab and to each other. A star marks what is adsorbed. Energies are electronic, with no zero-point energy unless they say so. PET-MAD ran with D3 dispersion. The slab is Rh100, with its lowest 50 atoms held, in a cell of 1.57 nm² by 22.5 Å, with a dipole correction. Its k-mesh is 2×2 shifted for structures and 3×3 for energies, which are extrapolated from a Gaussian smearing of 0.2 eV. Each energy had a search for lower electronic states. rev-vdW-DF2's also tested for a magnet, and the other methods have spin only where it found one. In a bond or a structure the slab's atoms are marked (s) and the layer's (l), and z is from the slab's highest atom under the layer alone. Atoms count as bonded within 1.22 times the sum of their covalent radii plus 0.1 Å, and hollows of different stacking aren't told apart. Wavenumbers are with the slab held still, so by the reduced mass the stretch of a bond to one of its atoms is too low, by up to about half where that atom is much the lighter. The layer is held still too, so the stretch of a heavy atom's bond to one of its light atoms can be several times too low. The layer's copies are spectators, and whatever the equation names is added to them. Every structure has that same count, which stay whole on the slab but are arranged anew, and its energy is taken against the layer alone, as its own search arranged it, which needn't be the lowest way. What is added can squeeze the spectators into the rest of a small cell, which can cost more than on a wide face at this coverage. Only a metal atom that is added, bare or in a complex, may bond to spectators, and not if one of its ligands is their like. Any other bond to one counts as another species, and so as another step. Whether such a layer would form, or last at a process's temperature, isn't tested here.", "the_layer_alone_in_rev-vdW-DF2": {"copies_by_their_bonds": {"C to 1 Rh (×5)": 3}}, "known_errors": ["Against 9 binding energies of H, O and small molecules on Ru, Rh and Ir, derived from measurements, the mean absolute error was 0.33 eV (29% of the mean size) in rev-vdW-DF2, 0.49 (43%) in r²SCAN+rVV10, 0.33 (29%) in optB88-vdW and 0.29 (25%) in RPBE. In rev-vdW-DF2, all of them were too strong. RPBE's error is mostly that of NH₃ and two alkanes, which it binds too weakly or not at all. In rev-vdW-DF2, 7 differences between them of over 0.2 eV (0.61 on average) were 25% off, and 100% had the right sign. So rev-vdW-DF2 missed our pass mark (0.2 eV and 25%, with differences under 50% off and 85% right in sign). Trends between faces are barely tested. No measured case had a halogen, a precursor or a large ligand, or was on Mo or a compound.", "That check is of clean faces. Among spectators only two values were checked, water's binding among O on Ru and CO's barrier to burning among O on Rh (with 0.44 of a layer, against the measured 0.5), and the mean absolute error was 0.18 eV (20% of the mean size) in rev-vdW-DF2, 0.33 (37%) in r²SCAN+rVV10, 0.18 (21%) in optB88-vdW and 0.27 (30%) in RPBE. These are too few for a pass.", "A lower arrangement may exist. A fragment that is no step's reactant has seldom had such a start.", "Of 161 random states and tops on covered faces, a search twice as long from another seed found one lower by over 0.1 eV for 29 (18%), by 1.12 eV at most, and only a higher one for 25. It found one for 1 of the 2 that had none.", "In 14 random cases with no spin in the narrower cells, VASP's r²SCAN+rVV10 gave the saddles' heights over their two ends within 0.008 eV of this program's on average (1.0% of their mean size), and 0.04 eV at worst."], "search": "The learned potential PET-MAD relaxed 73 starts, and then 32 changes to the lowest. Another learned potential relaxed the lowest again. DFT relaxed 4 of the proposed structures.", "reaction": "NO(g) → NO*", "its_energy_eV": {"covered": {"rev-vdW-DF2": -2.8, "r²SCAN+rVV10": -2.87, "optB88-vdW": -2.73, "RPBE": -2.02, "range": "0.85 eV, 33% of their mean size (0.14 eV without RPBE)", "signs": "agree"}, "clean": {"rev-vdW-DF2": -2.68, "r²SCAN+rVV10": -2.76, "optB88-vdW": -2.6, "RPBE": -2.01}}, "rise_from_the_clean_face_eV": {"rev-vdW-DF2": -0.11, "r²SCAN+rVV10": -0.11, "optB88-vdW": -0.12, "RPBE": -0.01, "range": "0.11 eV, of values near zero (0.01 eV without RPBE)", "signs": "too near zero to tell"}, "in_rev-vdW-DF2": {"bonded": "N to 3 Rh", "bonded_on_the_clean_face": "N to 3 Rh", "bonds_to_the_slab_Å": {"N1–Rh(s)": [2.01, 2.02, 2.02]}, "own_bonds_Å": {"N1–O2": 1.23}, "bader_charge_e": -0.59, "bader_charges_e": {"N1": -0.13, "O2": -0.46}, "work_function_eV": {"the_layer_alone": 4.02, "with_it": 4.19}, "wavenumbers_cm-1": "157 163 340 430 431 1404", "to_the_nearest_spectators_Å": ["O2–H(l) 2.69", "O2–H(l) 2.88", "O2–H(l) 3.23"], "structure_Å": "N1 0.00 0.00 1.16; O2 0.03 0.01 2.39; Rh(s) -1.36 -0.82 -0.09; Rh(s) 1.35 -0.79 -0.12; Rh(s) 0.01 1.57 -0.10; H(l) -2.31 1.33 2.45; H(l) 2.90 -0.18 2.44; H(l) 2.00 2.58 2.37"}, "notes": ["Some of the clean face's values are from a cell of another width."], "run_times": ["a search for a fragment's layers with the learned potential PET-MAD (160 atoms): 1,438 s on 16 vCPUs (AMD EPYC).", "anneals by molecular dynamics, and relaxations with a learned potential, and not DFT (130 atoms): 100 s on one shared H100.", "relaxations with a learned potential, and not DFT, 2 runs (130 to 132 atoms): 1 to 2 s each on one shared H100.", "rev-vdW-DF2 relaxation of a slab in our DFT code, 9 runs (130 to 132 atoms): 112 to 346 s each on 16 vCPUs (AMD EPYC, Intel Xeon).", "rev-vdW-DF2 single point on a slab in our DFT code, with a search for lower electronic states, 4 runs (130 to 132 atoms): 82 to 834 s each on 16 vCPUs (AMD EPYC).", "a search for a fragment's poses with the learned potential PET-MAD (102 atoms): 219 s on 16 vCPUs (AMD EPYC).", "a search for a fragment's poses among spectators with the learned potential PET-MAD (132 atoms): 310 s on 16 vCPUs (AMD EPYC).", "r²SCAN+rVV10 single point on a slab in our DFT code, with a search for lower electronic states, 2 runs (130 to 132 atoms): 442 to 547 s each on 16 vCPUs (AMD EPYC, Intel Xeon).", "optB88-vdW single point on a slab in our DFT code, with a search for lower electronic states, 2 runs (130 to 132 atoms): 140 to 231 s each on 16 vCPUs (AMD EPYC, Intel Xeon).", "RPBE single point on a slab in our DFT code, with a search for lower electronic states, 2 runs (130 to 132 atoms): 89 to 123 s each on 16 vCPUs (AMD EPYC).", "rev-vdW-DF2 force constants of an adsorbate by finite differences in our DFT code (132 atoms): 376 s on 16 vCPUs (AMD EPYC)."]}